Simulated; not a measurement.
{"formula": "Ca3Fe6Sn2O16", "space_group": "Pm", "property": "band gap and magnetic moments under pressure", "method": {"name": "r²SCAN+U (U = 2.5 eV on Fe), from cells of slightly less and more volume with the shape and atoms relaxed, at 0 K", "program": "dft", "known_error": "In our tests of r²SCAN on nine mostly stiff crystals without moments, the gap's dE/d ln V was on average 1.0 eV from the measured one and its dE/dP 7 meV per GPa, though a soft crystal's error per GPa can be many times that, and those tests say nothing of a magnet's slopes."}, "notes": ["The slopes leave out spin–orbit coupling, which can change them.", "The remaining notes are on the crystal's structure and ground state.", "In our tests on oxides, the gap in r²SCAN with a U missed measured ones by 0.5 eV on average, and was about as often too wide as too narrow.", "r²SCAN+U can choose the wrong magnetic order, or give one to a crystal that really has none."], "structure": {"cell": {"a": 9.263, "b": 3.077, "c": 10.834, "beta": 90.41}, "sites": [["Ca", "1a", 0, 0, 0], ["Ca", "1a", 0.4966, 0, 0.8161], ["Ca", "1b", 0.5069, 0.5, 0.3109], ["Fe", "1a", 0.3171, 0, 0.0444], ["Fe", "1a", 0.8176, 0, 0.7702], ["Fe", "1b", 0.1576, 0.5, 0.7624], ["Fe", "1b", 0.1839, 0.5, 0.2657], ["Fe", "1b", 0.6661, 0.5, 0.0474], ["Fe", "1b", 0.6969, 0.5, 0.5532], ["Sn", "1a", 0.3267, 0, 0.5524], ["Sn", "1a", 0.8391, 0, 0.267], ["O", "1a", 0.0527, 0, 0.2945], ["O", "1a", 0.1387, 0, 0.6463], ["O", "1a", 0.2293, 0, 0.8769], ["O", "1a", 0.3358, 0, 0.2287], ["O", "1a", 0.5417, 0, 0.4912], ["O", "1a", 0.6356, 0, 0.1822], ["O", "1a", 0.728, 0, 0.9443], ["O", "1a", 0.8161, 0, 0.5941], ["O", "1b", 0.172, 0.5, 0.0807], ["O", "1b", 0.2853, 0.5, 0.4332], ["O", "1b", 0.3757, 0.5, 0.6804], ["O", "1b", 0.4609, 0.5, 0.9954], ["O", "1b", 0.6669, 0.5, 0.7401], ["O", "1b", 0.7678, 0.5, 0.3732], ["O", "1b", 0.8703, 0.5, 0.1334], ["O", "1b", 0.9567, 0.5, 0.8283]], "relaxed_in": "r²SCAN+U (U = 2.5 eV on Fe)", "starting_structure": "a calculated one from the Materials Project"}, "values": {"gap_slope_with_pressure_meV_per_GPa": -10.4, "gap_slope_with_log_volume_eV": 1.61, "least_direct_gap_slope_with_log_volume_eV": 1.61, "log_moment_slope_with_log_volume": 0.05, "hydrostatic_bulk_modulus_GPa": 154}, "ground_state": {"method": "r²SCAN+U", "program": "dft", "energy_above_hull_meV_per_atom": 68, "band_gap_eV": 1.57, "band_gap_with_spin_orbit_eV": 1.57, "magnetic_order": "ferrimagnetic"}, "notes_on_the_results": {"notes": ["With 2% less and more volume (steps of 0.02 in ln V), and the shape and atoms relaxed, in the same magnetic order, the pressure changes by +3.22 and −2.95 GPa, which is a bulk modulus of 154 GPa. Each 1% of volume changes a by 0.40%, b by 0.27% and c by 0.34%, and the angles too.", "The r²SCAN+U gap changes by −33 meV when squeezed and by +32 meV when stretched, so dE/d ln V is 1.61 eV and dE/dP is −10.4 meV per GPa.", "The gap stays direct, so the least direct gap has nearly the same slope.", "The integral of the spin density's size, which is 1.05 μB per atom, changes by −0.11% when squeezed and by +0.11% when stretched, so d ln m/d ln V is 0.05."]}, "run_times": {"this_property": ["r²SCAN+U relaxation in a fixed cell, 7 runs (27 atoms, 144 k-points, spin-polarised): from 2.8 min (3 steps) to 7.5 min (5 steps) on 16 vCPUs (Intel Xeon), summing to 27 min.", "r²SCAN+U single point with band energies, 3 runs (27 atoms, 144 k-points, spin-polarised): from 1.9 min (bands at 42 k-points) to 2.3 min (bands at 45 k-points) on 16 vCPUs (Intel Xeon), summing to 6.3 min.", "Together these used 8.8 vCPU-hours."]}}